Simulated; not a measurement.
{"formula": "Nb5AlAs2", "space_group": "I4/mcm", "property": "relaxed structure and formation energy", "method": {"name": "r²SCAN", "program": "dft", "known_error": "On compounds other than oxides and halides in our tests, it missed measured formation enthalpies by 0.06 eV per atom and volumes by 1.6% on average. Its competing phases and elements may have used any of our builds. Put on one zero, their energies agreed within 0.13 meV per atom in nine of ten, but about one magnetic run in fifty ended in another state."}, "notes": ["A learned potential took the relaxation's first steps, and DFT finished it. No distortion of lower symmetry was looked for, except any that an order of spins or orbitals brings, so the crystal may be unstable against one.", "The hull is built from a list of measured and predicted phases of these elements, in the same method. Most of those were relaxed by a learned potential and then loosely by DFT, which in a few left the potential's cell as it was.", "In our tests the cohesive energies of 22 transition metals missed by 0.4 eV per atom on average, and a compound carries its elements' errors in proportion.", "The states at the Fermi level are averaged over about 0.1 eV.", "A label such as Nb1 counts that element's sites, in the structure's order.", "The formation energy is relative to bcc Nb, fcc Al and black As (not its usual form).", "Our list of phases has no other structure of this formula, so none was compared."], "structure": {"cell": {"a": 10.148, "c": 5.174}, "sites": [["Nb", "4b", 0, 0.5, 0.25], ["Nb", "16k", 0.0762, 0.2234, 0], ["Al", "4a", 0, 0, 0.25], ["As", "8h", 0.1657, 0.6657, 0]], "relaxed_in": "r²SCAN", "before_relaxation": {"source": "a guess, made by putting other elements into another crystal's structure, and relaxing or resizing it with learned potentials", "space_group": "I4/mcm", "cell": {"a": 10.171, "c": 5.134}, "sites": [["Nb", "4b", 0, 0.5, 0.25], ["Nb", "16k", 0.077, 0.222, 0], ["Al", "4a", 0, 0, 0.25], ["As", "8h", 0.165, 0.665, 0]]}}, "values": {"formation_energy_eV_per_atom": -0.591, "energy_above_hull_meV_per_atom": 0, "cohesive_energy_eV_per_atom": 5.78, "band_gap_eV": 0.0, "states_at_fermi_level_per_eV_per_atom": 0.47, "unenhanced_sommerfeld_coefficient_mJ_per_K2_per_mol_of_atoms": 1.11, "density_g_per_cm3": 7.99, "volume_Å3_per_atom": 16.65, "magnetic_order": "none", "dimensions_of_bonding": 3, "is_polar": false, "nearest_neighbours_Å": {"Al–Al": 2.59, "Nb–Nb": 2.59, "Nb–As": 2.68}, "neighbours": {"Nb1": "10 Nb (2 at 2.59 and 8 at 3.19 Å) and 4 As at 2.71 Å [NbAs₄ tetrahedron, angles 103 to 123°]", "Nb2": "4 As (1 at 2.68, 1 at 2.70 and 2 at 2.96 Å), 2 Al at 2.72 Å and 9 Nb at 2.88 to 3.39 Å", "Al": "2 Al at 2.59 Å and 8 Nb at 2.72 Å", "As": "10 Nb at 2.68 to 2.96 Å"}, "lowest_mixture_of_other_formulas": [{"formula": "Nb2As", "space_group": "Pnnm", "share_of_atoms": 0.75, "formation_energy_eV_per_atom": -0.64, "structure_is_by_analogy": true}, {"formula": "Nb2Al", "space_group": "P4_2/mnm", "share_of_atoms": 0.15, "formation_energy_eV_per_atom": -0.349, "structure_is_from": "the Materials Project"}, {"formula": "NbAl3", "space_group": "I4/mmm", "share_of_atoms": 0.1, "formation_energy_eV_per_atom": -0.481, "structure_is_from": "the Materials Project"}], "energy_above_that_mixture_meV_per_atom": -11}, "notes_on_the_results": {"notes": ["Through its 4 As, Nb1 shares edges with 10 Nb, and corners with 16 Nb (Nb–As–Nb 118 to 138°). Through its 4 As, Nb2 shares a face with 1 Nb, edges with 8 Nb, and corners with 17 Nb (Nb–As–Nb 78 to 174°). That count leaves out Al.", "The relaxed crystal is itself among the listed phases, one built by analogy with a form of Nb₅GaSn₂.", "No lower state came from starting with parallel spins."]}, "run_times": {"relaxation_and_ground_state": ["The learned potential PET-MAD, first guess at the structure, which DFT may not use (16 atoms): 15 s on 4 vCPUs (Intel Xeon).", "r²SCAN single point, 5 runs (16 atoms): from 15 s (160 k-points, light settings) to 31 s (160 k-points, spin-polarised, light settings) on 4 vCPUs (AMD EPYC), summing to 1.9 min.", "r²SCAN relaxation (16 atoms, 160 k-points, 5 steps): 12 s on 16 vCPUs (AMD EPYC).", "r²SCAN single point with band energies (16 atoms, 160 k-points, bands at 129 k-points): 15 s on 16 vCPUs (AMD EPYC).", "Together these used 16 vCPU-minutes."]}}